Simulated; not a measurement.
{"material": "amorphous SiO₂/largely crystalline HfO₂ with an oxide layer of 75% Zr and 25% Hg", "family": "dipole layers between amorphous silica and largely crystalline hafnia", "design": {"dopant": "Zr", "codopant": "Hg", "share": 25}, "added_cations_1e14_per_cm2": {"Hg": 1.81, "Zr": 5.44}, "method": "Learned potentials made this structure. NEP89 quenched the two films, and PET-MAD relaxed them, and then, with every mass set to 25 u, melted the middle of the stack at 5000 K, held it at 3200 K for 4.5 ps, cooled it to 1400 K in 9 ps and then to 100 K, and relaxed it. r²SCAN at 500 eV (PAW, Γ point, dipole correction) then relaxed it for up to 12 steps, towards 0.12 eV/Å. Atoms tagged 0 stayed where the potentials put them, and those tagged 2 moved as one body. The undoped stacks' and crystalline oxides' values were calculated beforehand in the DFT code, with the same PAW files. A threshold shift is the vacuum step of a blank, which is the same stack with a layer of HfO₂, less this stack's.", "check_against_measurements": "This method missed its check: for six elements, differences between mean shifts were 0.32 V off, where 0.25 was allowed and predicting no change gives 0.44. That supports a large change's direction, and not its size. The other quantities are unchecked. No measured shift was compared for Hg. No measured shift was compared for Zr.", "limits": "There is no silicon channel, gate metal or fixed charge, and the layer was put at the interface by hand. The potentials have no explicit long-range electrostatics. PET-MAD's energies favour large dipoles more than r²SCAN's do, so it probably exaggerates differences between layers. The slab's free faces can set its gap. The melt's height is fixed by an assumed volume for each oxide, which the added thickness mostly repeats.", "note": "This is one small glass. Its step scatters from glass to glass by 0.6 to 1.2 V, depending on the layer, so only the mean of many is a prediction. A state's shares are as the DFT code divides it among the atoms, and another division would give other shares.", "zero_of_the_shifts": "The blank only adds HfO₂ to HfO₂, which should shift nothing, yet its vacuum step lies 0.26 ± 0.05 V from that of the stack with no layer, for an unknown cause. So the zero of these shifts is unsure by about that much, and those from the blank were mostly more negative than the measured ones.", "threshold_shift_of_all_cells_V": {"mean": -0.465, "standard_error": 0.078, "cells": 104, "mean_from_the_stack_with_no_layer": -0.166}, "r2SCAN": {"vacuum_step_hafnia_less_silica_eV": -0.26, "slab_gap_eV": 2.823, "highest_filled_state_shares": {"Si": 0.0, "O": 0.96, "Hf": 0.04, "Hg": 0.0, "Zr": 0.0}, "lowest_empty_state_shares": {"Si": 0.05, "O": 0.52, "Hf": 0.01, "Hg": 0.39, "Zr": 0.03}, "threshold_shift_V": -1.606, "largest_force_left_eV_per_angstrom": 0.12, "dopants": {"Hg": {"effective_coordination_number": 2.05, "oxygen_bond_angstrom": 2.022, "share_of_its_oxygens_on_Si": 0.75, "share_of_its_oxygens_on_Hf": 0.25}, "Zr": {"effective_coordination_number": 5.15, "oxygen_bond_angstrom": 2.063, "share_of_its_oxygens_on_Si": 0.27, "share_of_its_oxygens_on_Hf": 0.65}}, "Si_O_Si_bridges": 43, "oxygens_on_one_Si": 10, "O_O_bonds": 0}, "structure_from_the_learned_potentials": {"cell_angstrom": [10.5, 10.5, 29.0], "elements": "Si O O O O Si O Si O O O O O O O O Si O O O O Si Si O Si Si Si Si O O O O O O O O O Si O O O Si Si O O O Si O Si Si Si Si O O Si O O O O O O O Si Si O O Si Si O Si O O O O O O O Hf O O O O O O Hf Hf Hf Hf Hf Hf Hf O O Hf Hf Hf Hf Hf Hf Hf Hf Hf Hf O O O O O Hf O O O Hf O O Hf O O O O O O O O O O O O O Hf O O Hf O O O O O Hf O O O O O O Hg O O O O O O Zr Zr O Zr O Zr O Hg Zr Zr O O O O", "tags": "0000011001100101111111111000100010000001101111100111010010010100111111102211121211121211122221211111122122122111212211122212221222112222111221121111111111111111111111", "positions_angstrom": [[9.438, 1.567, 7.226], [3.667, 6.087, 7.385], [10.252, 8.343, 5.605], [7.912, 2.169, 7.379], [0.241, 3.894, 8.507], [2.502, 9.57, 12.874], [4.873, 4.07, 14.028], [0.986, 3.529, 7.134], [6.335, 0.138, 7.14], [7.15, 5.29, 10.429], [5.386, 3.053, 11.516], [3.45, 8.221, 8.909], [4.907, 9.695, 5.248], [10.143, 0.088, 11.085], [9.073, 8.654, 8.105], [3.019, 3.125, 12.397], [8.905, 8.034, 14.434], [6.382, 0.666, 11.412], [1.324, 5.731, 10.151], [4.879, 1.435, 13.538], [1.274, 2.065, 10.612], [6.462, 6.722, 10.313], [6.21, 0.562, 13.023], [0.594, 3.217, 17.981], [10.45, 5.117, 9.56], [6.342, 1.71, 7.496], [2.511, 9.424, 8.319], [1.383, 8.343, 5.809], [2.856, 9.4, 14.46], [2.467, 2.821, 7.256], [5.47, 8.047, 7.189], [5.261, 2.635, 6.679], [7.727, 4.626, 12.827], [9.355, 0.16, 6.445], [1.267, 4.969, 6.46], [10.402, 2.577, 6.37], [9.43, 6.233, 8.845], [3.481, 10.419, 5.66], [10.253, 1.352, 8.62], [1.72, 10.243, 9.457], [5.223, 6.411, 9.364], [2.72, 5.62, 6.139], [4.54, 2.96, 12.902], [9.641, 4.57, 10.885], [5.971, 1.908, 9.091], [6.037, 7.471, 11.653], [1.823, 2.08, 12.136], [7.583, 8.795, 5.86], [6.082, 9.27, 6.325], [6.372, 2.104, 10.628], [5.109, 8.233, 12.698], [9.008, 7.682, 9.335], [2.229, 6.995, 5.375], [5.852, 9.529, 13.406], [9.071, 9.065, 6.516], [2.196, 9.582, 5.09], [0.654, 2.618, 13.115], [1.453, 8.596, 7.415], [3.56, 4.339, 5.472], [7.45, 7.793, 9.676], [3.37, 10.364, 7.301], [9.924, 8.069, 10.602], [4.518, 7.212, 8.198], [3.714, 2.834, 6.159], [7.442, 1.327, 13.763], [1.137, 8.81, 12.432], [10.16, 9.092, 11.82], [8.101, 4.341, 11.308], [2.419, 0.608, 12.428], [0.567, 0.801, 9.888], [7.842, 2.779, 10.836], [3.457, 1.497, 5.229], [0.296, 9.702, 21.883], [3.8, 1.928, 22.092], [7.42, 4.134, 15.474], [7.502, 7.246, 14.478], [5.276, 3.108, 20.177], [7.299, 0.456, 23.472], [5.392, 2.71, 16.539], [7.295, 9.702, 21.885], [4.73, 8.539, 16.118], [2.164, 5.868, 19.691], [0.006, 4.097, 15.283], [5.547, 6.863, 23.903], [5.336, 1.946, 18.548], [3.798, 0.454, 23.471], [0.658, 5.799, 15.777], [7.287, 9.256, 19.664], [1.762, 7.396, 18.37], [2.047, 8.293, 22.368], [9.048, 3.046, 22.388], [9.046, 4.42, 23.857], [2.049, 1.606, 23.907], [0.568, 9.579, 16.003], [5.548, 8.293, 22.368], [0.012, 9.719, 19.816], [3.971, 4.016, 16.125], [2.148, 1.811, 18.437], [5.424, 7.215, 17.691], [3.832, 4.568, 19.828], [3.946, 9.602, 19.785], [7.297, 5.713, 23.482], [3.797, 5.713, 23.482], [5.084, 5.707, 18.875], [9.047, 6.862, 23.903], [5.546, 9.667, 23.835], [9.057, 8.875, 12.975], [2.045, 4.42, 23.856], [5.549, 3.045, 22.388], [3.881, 0.676, 17.434], [3.682, 8.117, 18.337], [3.248, 0.93, 19.791], [0.297, 5.712, 23.481], [9.333, 3.433, 20.01], [3.796, 4.453, 21.902], [0.298, 0.456, 23.471], [9.282, 1.861, 16.457], [0.406, 0.432, 14.516], [0.404, 8.922, 18.041], [0.296, 4.454, 21.901], [5.547, 4.421, 23.856], [7.298, 4.455, 21.902], [1.932, 8.681, 20.13], [0.298, 1.931, 22.092], [9.05, 9.665, 23.836], [2.046, 6.862, 23.901], [2.651, 2.74, 15.458], [3.798, 7.176, 22.086], [0.296, 7.176, 22.084], [9.048, 8.292, 22.368], [7.295, 2.253, 18.082], [0.521, 1.086, 19.436], [2.049, 3.045, 22.388], [9.048, 1.605, 23.91], [7.297, 7.176, 22.085], [7.3, 1.931, 22.093], [2.032, 3.318, 20.19], [0.3, 5.958, 17.884], [0.513, 4.529, 19.541], [5.55, 1.605, 23.91], [2.049, 9.668, 23.836], [3.587, 3.36, 18.122], [8.705, 0.176, 19.214], [3.793, 9.701, 21.883], [9.196, 9.078, 15.631], [1.641, 5.898, 12.126], [5.77, 0.142, 19.306], [4.794, 7.025, 13.704], [3.724, 8.826, 12.079], [10.072, 6.924, 14.561], [7.079, 8.106, 18.082], [2.692, 5.632, 16.557], [6.623, 5.462, 14.343], [7.337, 2.18, 15.968], [9.054, 8.372, 20.288], [3.445, 7.158, 15.233], [6.344, 0.376, 15.897], [0.684, 2.221, 15.443], [1.282, 0.758, 16.888], [9.284, 1.774, 12.992], [9.303, 2.026, 18.569], [4.502, 10.479, 15.721], [2.1, 6.072, 14.083], [5.165, 5.908, 16.016], [1.696, 7.861, 16.23], [5.514, 8.355, 20.299]]}, "structure_after_r2SCAN": {"cell_angstrom": [10.5, 10.5, 29.0], "elements": "Si O O O O Si O Si O O O O O O O O Si O O O O Si Si O Si Si Si Si O O O O O O O O O Si O O O Si Si O O O Si O Si Si Si Si O O Si O O O O O O O Si Si O O Si Si O Si O O O O O O O Hf O O O O O O Hf Hf Hf Hf Hf Hf Hf O O Hf Hf Hf Hf Hf Hf Hf Hf Hf Hf O O O O O Hf O O O Hf O O Hf O O O O O O O O O O O O O Hf O O Hf O O O O O Hf O O O O O O Hg O O O O O O Zr Zr O Zr O Zr O Hg Zr Zr O O O O", "tags": "0000011001100101111111111000100010000001101111100111010010010100111111102211121211121211122221211111122122122111212211122212221222112222111221121111111111111111111111", "positions_angstrom": [[9.438, 1.567, 7.226], [3.667, 6.087, 7.385], [10.252, 8.343, 5.605], [7.912, 2.169, 7.379], [0.241, 3.894, 8.507], [2.546, 9.446, 12.783], [4.87, 3.906, 14.056], [0.986, 3.529, 7.134], [6.335, 0.138, 7.14], [7.154, 5.209, 10.354], [5.354, 2.955, 11.519], [3.45, 8.221, 8.909], [4.907, 9.695, 5.248], [10.142, 0.025, 11.086], [9.073, 8.654, 8.105], [2.986, 3.027, 12.423], [8.819, 7.937, 14.43], [6.368, 0.575, 11.394], [1.297, 5.709, 10.185], [4.831, 1.297, 13.495], [1.236, 2.033, 10.647], [6.472, 6.646, 10.291], [6.181, 0.455, 13.008], [0.556, 2.94, 17.998], [10.432, 5.105, 9.569], [6.342, 1.71, 7.496], [2.511, 9.424, 8.319], [1.383, 8.343, 5.809], [2.962, 9.218, 14.341], [2.467, 2.821, 7.256], [5.47, 8.047, 7.189], [5.261, 2.635, 6.679], [7.672, 4.522, 12.781], [9.355, 0.16, 6.445], [1.267, 4.969, 6.46], [10.402, 2.577, 6.37], [9.43, 6.233, 8.845], [3.481, 10.419, 5.66], [10.253, 1.352, 8.62], [1.718, 10.244, 9.448], [5.217, 6.387, 9.35], [2.72, 5.62, 6.139], [4.513, 2.836, 12.91], [9.619, 4.514, 10.868], [5.943, 1.862, 9.084], [6.067, 7.323, 11.674], [1.803, 1.968, 12.163], [7.583, 8.795, 5.86], [6.082, 9.27, 6.325], [6.35, 2.021, 10.627], [5.096, 8.117, 12.656], [8.984, 7.672, 9.329], [2.229, 6.995, 5.375], [5.85, 9.409, 13.376], [9.071, 9.065, 6.516], [2.196, 9.582, 5.09], [0.641, 2.429, 13.184], [1.453, 8.596, 7.415], [3.56, 4.339, 5.472], [7.424, 7.758, 9.66], [3.37, 10.364, 7.301], [9.89, 8.027, 10.602], [4.518, 7.212, 8.198], [3.714, 2.834, 6.159], [7.396, 1.25, 13.745], [1.16, 8.701, 12.379], [10.167, 9.027, 11.824], [8.076, 4.257, 11.266], [2.418, 0.494, 12.379], [0.545, 0.774, 9.898], [7.819, 2.699, 10.797], [3.457, 1.497, 5.229], [0.248, 9.365, 21.914], [3.753, 1.591, 22.122], [7.453, 4.026, 15.471], [7.442, 7.112, 14.395], [5.223, 2.802, 20.186], [7.251, 0.119, 23.503], [5.447, 2.724, 16.704], [7.247, 9.364, 21.916], [4.728, 8.35, 16.151], [2.117, 5.568, 19.69], [-0.03, 3.91, 15.301], [5.499, 6.526, 23.934], [5.287, 1.648, 18.557], [3.751, 0.117, 23.502], [0.604, 5.622, 15.766], [7.261, 8.937, 19.678], [1.748, 7.098, 18.345], [1.999, 7.956, 22.399], [9.0, 2.709, 22.418], [8.998, 4.083, 23.888], [2.001, 1.269, 23.938], [0.405, 9.365, 16.061], [5.5, 7.956, 22.398], [-0.023, 9.395, 19.852], [3.928, 3.876, 16.248], [2.109, 1.538, 18.46], [5.39, 6.962, 17.708], [3.781, 4.274, 19.862], [3.919, 9.268, 19.838], [7.249, 5.375, 23.513], [3.749, 5.376, 23.512], [4.969, 5.399, 18.794], [8.999, 6.524, 23.934], [5.498, 9.33, 23.865], [9.071, 8.783, 12.982], [1.997, 4.083, 23.887], [5.501, 2.707, 22.419], [3.813, 0.613, 17.267], [3.651, 7.874, 18.337], [3.358, 0.641, 19.692], [0.249, 5.375, 23.512], [9.314, 3.098, 20.017], [3.748, 4.115, 21.933], [0.25, 0.119, 23.502], [9.239, 1.674, 16.451], [0.42, 0.216, 14.564], [0.345, 8.603, 18.067], [0.248, 4.117, 21.932], [5.499, 4.084, 23.887], [7.25, 4.117, 21.932], [1.905, 8.366, 20.146], [0.25, 1.594, 22.123], [9.002, 9.328, 23.866], [1.998, 6.525, 23.932], [2.614, 2.621, 15.509], [3.75, 6.839, 22.117], [0.249, 6.838, 22.115], [9.0, 7.954, 22.399], [7.286, 1.916, 18.122], [0.521, 0.756, 19.478], [2.002, 2.708, 22.418], [9.001, 1.268, 23.94], [7.249, 6.838, 22.116], [7.252, 1.593, 22.124], [1.984, 3.01, 20.218], [0.268, 5.699, 17.865], [0.468, 4.23, 19.562], [5.502, 1.268, 23.941], [2.001, 9.33, 23.867], [3.478, 3.133, 18.155], [8.691, -0.156, 19.224], [3.745, 9.364, 21.914], [9.007, 9.002, 15.63], [1.61, 5.765, 12.164], [5.727, -0.231, 19.182], [4.688, 6.931, 13.652], [3.768, 8.748, 11.943], [10.029, 6.877, 14.646], [7.084, 7.756, 18.113], [2.638, 5.533, 16.618], [6.592, 5.292, 14.341], [7.298, 2.076, 16.026], [9.014, 8.053, 20.323], [3.411, 7.024, 15.229], [6.256, 0.335, 15.826], [0.675, 2.033, 15.494], [1.163, 0.517, 16.943], [9.264, 1.642, 13.091], [9.286, 1.698, 18.579], [4.462, 10.252, 15.667], [2.052, 5.869, 14.12], [5.108, 5.744, 15.98], [1.676, 7.746, 16.189], [5.482, 8.03, 20.315]]}, "run_times": ["melt and quench of 2 cells with the learned potential PET-MAD, 64 runs (166 atoms): 2,075 to 6,027 s each on 4 vCPUs (AMD EPYC, Intel Xeon).", "r²SCAN relaxation, 120 runs (166 atoms): 161 to 1,134 s each on 16 vCPUs (AMD EPYC, Intel Xeon).", "HSE06 single point, 3 runs (166 atoms): 475 to 554 s each on 16 vCPUs (AMD EPYC)."]}